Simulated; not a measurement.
{"formula": "ZnN4H8Te", "space_group": "P2_1", "property": "surface energy and band edges", "of": {"face": "(1 0 0)", "termination": "2 H, with Zn at 0.16 Å beneath it as cut"}, "method": {"name": "r²SCAN+rVV10 on a slab", "program": "dft"}, "notes": ["The cut breaks 2.4 Zn–Te (2.58 Å) bonds per nm², for the two new faces together.", "The slab is bare and stoichiometric. A learned potential (PET-OMat) chose its cut and starting positions, from which r²SCAN+rVV10 relaxed it.", "The values leave out spin–orbit coupling.", "The remaining notes are on the crystal's structure and ground state.", "The gap in r²SCAN+rVV10 is typically 20 to 30% too narrow, by our tests."], "caution": "Some of these results are doubtful; see the notes after them.", "structure": {"cell": {"a": 7.144, "b": 11.327, "c": 7.298, "beta": 101.58}, "sites": [["Zn", "2a", 0.063, 0, 0.1004], ["Zn", "2a", 0.4079, 0.4274, 0.6722], ["N", "2a", 0.1104, 0.5709, 0.4259], ["N", "2a", 0.1547, 0.1731, 0.075], ["N", "2a", 0.1618, 0.9413, 0.8679], ["N", "2a", 0.1688, 0.815, 0.8536], ["N", "2a", 0.2438, 0.2834, 0.5627], ["N", "2a", 0.2878, 0.1816, 0.6839], ["N", "2a", 0.3134, 0.5519, 0.4639], ["N", "2a", 0.3301, 0.211, 0.1972], ["H", "2a", 0.0481, 0.2274, 0.1036], ["H", "2a", 0.0691, 0.9731, 0.7516], ["H", "2a", 0.0694, 0.5701, 0.5521], ["H", "2a", 0.0853, 0.6541, 0.3714], ["H", "2a", 0.1022, 0.3022, 0.5527], ["H", "2a", 0.1652, 0.1873, 0.9382], ["H", "2a", 0.268, 0.2628, 0.431], ["H", "2a", 0.2369, 0.7935, 0.7478], ["H", "2a", 0.2503, 0.7845, 0.9755], ["H", "2a", 0.2774, 0.1073, 0.6023], ["H", "2a", 0.294, 0.9767, 0.8685], ["H", "2a", 0.3474, 0.5243, 0.3408], ["H", "2a", 0.3677, 0.2902, 0.146], ["H", "2a", 0.3835, 0.6304, 0.4963], ["H", "2a", 0.4281, 0.1883, 0.7482], ["H", "2a", 0.433, 0.1518, 0.1796], ["Te", "2a", 0.2525, 0.8809, 0.3772], ["Te", "2a", 0.3103, 0.5063, 0.9701]], "relaxed_in": "r²SCAN+rVV10", "starting_structure": "a measured one from the Crystallography Open Database", "slab": {"atoms": 112, "thickness_A": 14.0, "surface_cell": {"a": 7.3, "b": 11.33, "gamma": 90.0}}}, "values": {"surface_energy_J_per_m2": null, "ionisation_energy_eV": null, "electron_affinity_eV": null}, "ground_state": {"method": "r²SCAN+rVV10", "program": "dft", "energy_above_hull_meV_per_atom": 157, "magnetic_order": "none"}, "notes_on_the_results": {"notes": ["More than 3.5 Å below the face, neighbouring atoms move 0.5 Å against each other as the slab relaxes, so it may no longer be a piece of this crystal. So its figures are unreliable, and none is given as a value.", "The remaining notes are on the crystal's structure and ground state.", "Learned potentials relaxed some other structures of this formula and put them higher, and DFT didn't calculate them, so one may still be lower."], "on_the_method": {"known_error": "None applies, since it gives no value."}}, "run_times": {"this_property": ["The learned potential PET-OMat, first guess at the structure, which DFT may not use (56 atoms): 17 s on 4 vCPUs (Intel Xeon).", "The learned potential PET-OMat, screening and relaxations of candidate slabs, 6 runs: from 6.9 min (at most 128 atoms, 1 face) to 23 min (at most 200 atoms, 6 faces) on 16 vCPUs, summing to 71 min.", "r²SCAN+rVV10 single point, 21 runs: from 7 s (56 atoms, 3×3×3 k-mesh) to 6.9 min (112 atoms, 64 k-points, cell with vacuum) on 16 vCPUs, summing to 32 min.", "r²SCAN+rVV10 relaxation in a fixed cell, 5 runs (6 k-points, cell with vacuum): from 65 s (112 atoms, 12 steps) to 7.1 min (112 atoms, 32 steps) on 16 vCPUs, summing to 18 min.", "r²SCAN+rVV10 single point with band energies, 4 runs: from 10 s (56 atoms, 12 k-points, bands at 1 k-point) to 4.1 min (168 atoms, 12 k-points, bands at 17 k-points, cell with vacuum) on 16 vCPUs (Intel Xeon), summing to 8.2 min.", "HSE06 single point with band energies (56 atoms, 8 k-points, bands at 1 k-point): 47 s on 16 vCPUs (Intel Xeon).", "HSE06 single point (112 atoms, 4 k-points, cell with vacuum): 1.9 min on 16 vCPUs (AMD EPYC).", "Together these used 35 vCPU-hours.", "These runs were for 6 cuts of its faces together."]}}